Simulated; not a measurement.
{"formula": "Ti2Ni4Al3", "space_group": "P-3m1", "property": "electric field gradients and quadrupole couplings", "method": {"name": "r²SCAN", "program": "our DFT code", "known_error": "In our tests on 74 crystals, 83 quadrupole couplings of various elements lay typically 10% from the measured ones, and within 25% four times in five, though small ones can be far off."}, "notes": ["The gradients are for atoms at rest. Vzz is the tensor's principal value of largest size. A coupling is the size of eQVzz/h, for the isotope's tabulated quadrupole moment Q (Stone, IAEA, INDC(NDS)-0833, 2021). A site's number counts its element's sites in the structure's order."], "caution": "Some of these results are doubtful; see the notes after them.", "values": {"sites": {"Ti": {"Vzz_1e21_V_per_m2": 0.05, "asymmetry": 0.0, "isotope": "49Ti", "quadrupole_coupling_size_MHz": 0.301, "highest_NQR_line_MHz": 0.064}, "Ni1": {"Vzz_1e21_V_per_m2": -0.44, "asymmetry": 0.0, "isotope": "61Ni", "quadrupole_coupling_size_MHz": 1.74, "highest_NQR_line_MHz": 0.871}, "Ni2": {"Vzz_1e21_V_per_m2": 1.81, "asymmetry": 0.0, "isotope": "61Ni", "quadrupole_coupling_size_MHz": 7.1, "highest_NQR_line_MHz": 3.55}, "Al1": {"Vzz_1e21_V_per_m2": 1.63, "asymmetry": 0.0, "Vzz_axis": "along c (towards a neighbouring Ni)", "isotope": "27Al", "quadrupole_coupling_size_MHz": 5.76, "highest_NQR_line_MHz": 1.73}, "Al2": {"Vzz_1e21_V_per_m2": -0.27, "asymmetry": 0.0, "Vzz_axis": "along c (towards a neighbouring Ni)", "isotope": "27Al", "quadrupole_coupling_size_MHz": 0.952, "highest_NQR_line_MHz": 0.286}}}, "structure": {"cell": {"a": 4.141, "c": 7.809}, "sites": [["Ti", "2d", "1/3", "2/3", 0.2133], ["Ni", "2c", 0, 0, 0.3462], ["Ni", "2d", "1/3", "2/3", 0.9014], ["Al", "1a", 0, 0, 0], ["Al", "2d", "1/3", "2/3", 0.5798]], "relaxed_in": "r²SCAN", "starting_structure": "a calculated one from the Alexandria database"}, "ground_state": {"method": "r²SCAN", "program": "our DFT code", "energy_above_hull_meV_per_atom": 91, "magnetic_order": "none"}, "notes_on_the_results": {"notes": ["By Löwdin's projections, Al1's p orbital along the axis of Vzz holds 0.90 electrons, and the two across it 0.96 each on average; Al2's p orbital along the axis of Vzz holds 0.93 electrons, and the two across it 0.85 each on average. These counts move charge from anions to cations, so they compare only between sites with like neighbours, and to about 0.03 electron. In our tests an imbalance of under 0.2 electron followed the gradient poorly.", "The gradient at Ni1 and Ni2 is less sure than the known error says. In our repeats of gradients over 0.3 × 10²¹ V/m² that passed our other checks, our DFT code's and VASP's sizes differed by over a quarter at 17 of 48 sites of Ni and 12 of 44 of Ir, against 4% of all others.", "At Ti, Ni1 and Ni2, a coarser mesh of k-points may change the gradient by up to a quarter, or by 0.04 × 10²¹ V/m² where it is small."]}, "run_times": {"this_property": ["Our DFT code, r²SCAN single point with electric field gradients, 2 runs (9 atoms): 10 s (1,800 k-points) and 22 s (4,400 k-points) on 16 vCPUs (AMD EPYC).", "Our DFT code, r²SCAN single point (9 atoms, 972 k-points): 24 s on 4 vCPUs (AMD EPYC).", "Together these used 10 vCPU-minutes."]}}